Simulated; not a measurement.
{"formula": "CsCuF3", "space_group": "I4/mcm", "property": "magnetic ground state among collinear orders", "method": {"name": "r²SCAN", "program": "dft", "known_error": "On insulators without a U in our tests, it told rightly whether a magnet has a net moment or is an antiferromagnet in 124 of 135, missed measured ordered moments by 0.4 μB on average, and gave an order to 9 of 22 that really have none. Its competing phases and elements may have used any of our builds. Put on one zero, their energies agreed within 0.13 meV per atom in nine of ten, but about one magnetic run in fifty ended in another state."}, "notes": ["The moments are spins alone, and a site's is that within a sphere whose radius is about 0.4 of its atom's shortest bond.", "A label such as F2 counts that element's sites, in the structure's order."], "caution": "Some of these results are doubtful; see the notes after them.", "values": {"magnetic_order": "antiferromagnetic", "kind_of_order_is_decided_in_this_method": true, "net_moment_μB_per_formula_unit": 0.0, "site_moments_μB": {"Cu": [0.71, -0.71], "F2": [0.06, -0.06]}, "list_of_orders": [{"order": "the ground state's order (spins opposed in all of the Cu–Cu pairs at 3.97 Å and none at 4.53 Å)", "energy_meV_per_magnetic_atom": -73}, {"order": "spins opposed in all of the Cu–Cu pairs at 3.97 Å and half at 4.53 Å", "energy_meV_per_magnetic_atom": -70}, {"order": "spins opposed in all of the Cu–Cu pairs at 3.97 Å and all at 4.53 Å", "energy_meV_per_magnetic_atom": -67}, {"order": "spins opposed in half of the Cu–Cu pairs at 3.97 Å and half at 4.53 Å", "energy_meV_per_magnetic_atom": -37}, {"order": "parallel spins", "energy_meV_per_magnetic_atom": 0}]}, "structure": {"cell": {"a": 6.445, "c": 7.874}, "sites": [["Cs", "4a", 0, 0, 0.25], ["Cu", "4d", 0, 0.5, 0], ["F", "4b", 0, 0.5, 0.25], ["F", "8h", 0.2031, 0.7031, 0]], "relaxed_in": "r²SCAN", "starting_structure": "a calculated one, made by putting other elements into a structure from the Materials Project or the Crystallography Open Database and relaxing it with the learned potential PET-OMat"}, "ground_state": {"method": "r²SCAN", "program": "dft", "energy_above_hull_meV_per_atom": 0}, "notes_on_the_results": {"notes": ["By their coarse meshes of k-points, the list's energies can be several meV off.", "Spins are opposed in all of the Cu–Cu pairs at 3.94 Å and in none at 4.56 Å. The spins form alternating (001) layers, 3.9 Å apart. The pairs that F bridges at over 140° are Cu–F–Cu at 3.94 Å (180°), all opposed.", "This is the lowest state found from eight collinear starts. The list's distances and energies, per Cu, are from rougher runs with fewer k-points, on the structure relaxed from parallel spins. With the two compared states relaxed and with the full k-points, this state lies 75 meV per Cu below parallel spins. The list leaves out further states, from +0.1 up.", "Without a U, the gap in r²SCAN of a compound with moments on an open d shell can be several times too narrow."]}}